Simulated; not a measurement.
{"formula": "Sr4Zr4O11", "space_group": "Pm", "property": "dielectric response", "method": {"name": "r²SCAN perturbation theory, at 0 K", "program": "dft", "known_error": "In our tests against measurements, in r²SCAN, electronic permittivities over 5, in transition metals' compounds, were typically 16% too high (12 crystals), and static ones over 40 were from 6 to 130% too high, the largest worst (8, mostly measured at room temperature)."}, "notes": ["The indices and the reflectance, at normal incidence, hold well below the gap and above the vibrations, and the polarisability is by Clausius and Mossotti's relation. A single permittivity is a mean over directions, and the single index and the reflectance follow from the mean electronic permittivity. The principal indices are listed lowest first, and the birefringence is their spread.", "Tensors have x along a and y in the plane of a and b, and a Born tensor is that of the atom at its site's listed position, with a row for each direction of the field. An element's sites are numbered in the structure's order.", "The listed frequencies are harmonic, at Γ and transverse, with each degenerate set given once. Stability away from Γ wasn't calculated.", "The static permittivity is for a cell that keeps its shape, so it leaves out any part from a piezoelectric strain."], "caution": "Some of these results are doubtful; see the notes after them.", "structure": {"cell": {"a": 5.8, "b": 8.219, "c": 5.841, "beta": 90.09}, "sites": [["Sr", "1a", 0, 0, 0], ["Sr", "1a", 0.4911, 0, 0.5046], ["Sr", "1b", 0.4974, 0.5, 0.4575], ["Sr", "1b", 0.9775, 0.5, 0.942], ["Zr", "2c", 0.4949, 0.2492, 0.9752], ["Zr", "2c", 0.9938, 0.2507, 0.4728], ["O", "1a", 0.5713, 0, 0.9492], ["O", "1a", 0.9277, 0, 0.4508], ["O", "1b", 0.0622, 0.5, 0.492], ["O", "2c", 0.2116, 0.2134, 0.7583], ["O", "2c", 0.2835, 0.2164, 0.2567], ["O", "2c", 0.7112, 0.2834, 0.6877], ["O", "2c", 0.7797, 0.2866, 0.1867]], "relaxed_in": "r²SCAN", "starting_structure": "a calculated one from the Open Quantum Materials Database"}, "values": {"static_permittivity": 43.2, "electronic_permittivity": 6.63, "ionic_permittivity": 36.6, "refractive_index": 2.58, "principal_refractive_indices": [2.508, 2.509, 2.705], "birefringence": 0.196, "reflectance_below_the_gap": 0.194, "electronic_polarisability_Å3_per_formula_unit": 43.4, "static_permittivity_tensor": [[45.2, 0, 4.3], [0, 36.0, 0], [4.3, 0, 48.4]], "electronic_permittivity_tensor": [[6.86, 0, 0.51], [0, 6.29, 0], [0.51, 0, 6.75]], "born_charges_e": [{"site": "Sr1", "mean": 2.49, "tensor": [[2.69, 0, -0.22], [0, 2.53, 0], [-0.1, 0, 2.25]]}, {"site": "Sr2", "mean": 2.5, "tensor": [[2.32, 0, 0.1], [0, 2.58, 0], [0.18, 0, 2.61]]}, {"site": "Sr3", "mean": 2.46, "tensor": [[2.08, 0, 0.1], [0, 2.15, 0], [0.16, 0, 3.15]]}, {"site": "Sr4", "mean": 2.39, "tensor": [[3.02, 0, -0.29], [0, 2.18, 0], [0.02, 0, 1.95]]}, {"site": "Zr1", "mean": 5.28, "tensor": [[5.52, 0.78, -0.18], [-0.46, 4.94, 0.47], [0.44, -0.13, 5.39]]}, {"site": "Zr2", "mean": 6.34, "tensor": [[6.57, -0.37, 0.54], [0.33, 5.89, 0.2], [-0.31, 0.02, 6.57]]}, {"site": "O1", "mean": -3.84, "tensor": [[-2.56, 0, -0.14], [0, -6.64, 0], [-0.41, 0, -2.33]]}, {"site": "O2", "mean": -3.02, "tensor": [[-2.13, 0, -0.05], [0, -4.88, 0], [0.1, 0, -2.05]]}, {"site": "O3", "mean": -2.88, "tensor": [[-2.23, 0, -0.02], [0, -4.42, 0], [0.14, 0, -1.99]]}, {"site": "O4", "mean": -2.93, "tensor": [[-3.48, -0.42, -1.66], [-0.09, -1.97, 0.03], [-1.61, -0.27, -3.33]]}, {"site": "O5", "mean": -2.83, "tensor": [[-3.2, -0.35, 1.55], [0.09, -1.84, -0.01], [1.5, 0.51, -3.46]]}, {"site": "O6", "mean": -2.95, "tensor": [[-3.42, 0.33, 1.59], [0.04, -1.96, 0.07], [1.71, -0.28, -3.47]]}, {"site": "O7", "mean": -2.97, "tensor": [[-3.59, 0.3, -1.59], [-0.03, -1.81, 0.07], [-1.79, 0.44, -3.5]]}], "infrared_active_frequencies_cm-1": [87, 93, 93, 96, 102, 108, 109, 119, 125, 132, 133, 133, 136, 141, 147, 149, 155, 164, 178, 192, 192, 202, 214, 218, 227, 227, 237, 247, 255, 270, 273, 296, 297, 308, 314, 321, 331, 352, 367, 384, 398, 430, 440, 465, 465, 482, 482, 495, 496, 546, 550, 636, 758, 778], "permittivity_that_each_adds": [1.07, 1.07, 0.0, 1.53, 0.17, 2.42, 0.75, 0.01, 0.0, 0.19, 1.61, 1.52, 0.93, 2.99, 0.99, 0.03, 0.09, 0.01, 0.96, 6.4, 0.01, 2.5, 0.37, 3.23, 1.18, 0.63, 0.31, 1.07, 0.02, 0.2, 0.03, 0.05, 0.52, 0.6, 0.01, 0.56, 0.19, 0.14, 0.01, 0.03, 0.0, 0.01, 0.03, 0.01, 0.01, 0.79, 0.01, 0.64, 0.65, 0.0, 0.0, 0.06, 0.0, 0.0], "other_optical_frequencies_cm-1": [], "highest_polar_longitudinal_frequency_cm-1": 779}, "ground_state": {"method": "r²SCAN", "program": "dft", "energy_above_hull_meV_per_atom": 57, "magnetic_order": "none"}, "notes_on_the_results": {"notes": ["The k-mesh may be coarse for the vibrations. It wasn't refined further, since a small error in their forces would change the static permittivity by under 4%.", "The least direct gap is only 0.32 eV in r²SCAN, whose gaps are usually too narrow, so the electronic permittivity and the figures that follow from it may be too large. In our tests r²SCAN's ε∞ was 7% above measurement in GaAs, but 29% in Cu₂O, whose band edge has d states.", "Of the 36.6 that the ions add to the mean permittivity, 6.40 comes from the vibration at 192 cm⁻¹ (kinetic energy 49% Zr and 45% O), 3.23 from that at 218 cm⁻¹ (53% Zr and 40% O) and 2.99 from that at 141 cm⁻¹ (55% Sr, 35% O and 10% Zr). The lowest vibration that adds 0.1 or more is at 87 cm⁻¹ (62% Sr and 32% O), and adds 1.07. The polar vibrations' mean frequency, weighted by what each adds and taken over inverse squares, is 152 cm⁻¹.", "The lowest optical vibration's kinetic energy is 62% Sr and 32% O, and the highest one's 100% O.", "With so narrow a gap the electronic permittivity can be far off.", "The remaining notes are on the crystal's structure and ground state.", "In r²SCAN, a gap as narrow as this crystal's is often half the real one, or less."]}, "run_times": {"this_property": ["r²SCAN DFPT Γ-point phonons, permittivity and Born charges with their ground state (19 atoms, 150 k-points, further k-points of its own for the field's response): 6.3 min on 16 vCPUs (AMD EPYC)."]}}